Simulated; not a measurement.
{"formula": "C42H22N8O2", "space_group": "C2", "property": "effective masses", "method": {"name": "r²SCAN+rVV10 without spin–orbit coupling or phonons, as the bare bands' conductivity masses, averaged over each edge's carriers at 300 K", "program": "The DFT code and BoltzTraP2 26.3.1"}, "notes": ["A carrier's mass is the harmonic mean over directions.", "The distance to the next band is the least at one k-point, among the states within 0.1 eV of the edge.", "A density-of-states mass gives the effective density of states at 300 K, and can lie under the conductivity mass where a band isn't parabolic.", "Values are capped at 50 mₑ. A heavier mass is only rough, and the interpolation's noise can make it far too light."], "caution": "Some of these results are doubtful; see the notes after them.", "values": {"electron_mass_mₑ": 3.1, "electron_masses_by_direction_mₑ": {"along c": 1.8, "along b": 2.5, "normal to the bc plane": "over 50"}, "electron_density_of_states_mass_mₑ": 2.9, "effective_density_of_conduction_states_at_300_K_per_cm3": 1.3e+20, "conduction_bottom_at": "Γ", "distance_to_the_next_conduction_band_eV": 0.06, "hole_mass_mₑ": "over 50", "hole_masses_by_direction_mₑ": {"along c": 31, "along b": 40, "normal to the bc plane": "over 50"}, "hole_density_of_states_mass_mₑ": 11, "effective_density_of_valence_states_at_300_K_per_cm3": 9.6e+20, "valence_top_at": "Γ", "distance_to_the_next_valence_band_eV": 0.28}, "structure": {"cell": {"a": 26.349, "b": 7.075, "c": 8.709, "beta": 100.78}, "sites": [["C", "4c", 0.0284, 0, 0.0069], ["C", "4c", 0.0425, 0.8363, 0.2647], ["C", "4c", 0.0504, 0.0861, 0.8916], ["C", "4c", 0.0615, 0.9197, 0.1386], ["C", "4c", 0.0754, 0.7771, 0.3968], ["C", "4c", 0.0866, 0.2912, 0.4267], ["C", "4c", 0.0905, 0.4165, 0.169], ["C", "4c", 0.0947, 0.5501, 0.9146], ["C", "4c", 0.1043, 0.0785, 0.896], ["C", "4c", 0.1154, 0.345, 0.3118], ["C", "4c", 0.1163, 0.9259, 0.149], ["C", "4c", 0.1198, 0.4805, 0.0623], ["C", "4c", 0.1298, 0.7915, 0.4113], ["C", "4c", 0.1365, 0.0005, 0.022], ["C", "4c", 0.1492, 0.8611, 0.2865], ["C", "4c", 0.164, 0.7313, 0.5602], ["C", "4c", 0.1698, 0.3329, 0.3481], ["C", "4c", 0.1743, 0.4726, 0.0997], ["C", "4c", 0.1942, 0.2577, 0.4948], ["C", "4c", 0.1991, 0.3967, 0.2414], ["C", "4c", 0.2043, 0.5437, 0.993], ["H", "4c", 0.0013, 0.8213, 0.2571], ["H", "4c", 0.0365, 0.2145, 0.6925], ["H", "4c", 0.0487, 0.4215, 0.1426], ["H", "4c", 0.0598, 0.7177, 0.4933], ["H", "4c", 0.1199, 0.1406, 0.8007], ["H", "4c", 0.1495, 0.604, 0.6084], ["H", "4c", 0.1654, 0.8401, 0.6504], ["H", "4c", 0.178, 1.0003, 0.0277], ["H", "4c", 0.1908, 0.8686, 0.2921], ["H", "4c", 0.2034, 0.7049, 0.5436], ["H", "4c", 0.2407, 0.3897, 0.268], ["O", "4c", 0.0188, 0.182, 0.7786], ["N", "4c", 0.0652, 0.2538, 0.5265], ["N", "4c", 0.0742, 0.6019, 0.7928], ["N", "4c", 0.2132, 0.1978, 0.6155], ["N", "4c", 0.2286, 0.6043, 0.9069]], "relaxed_in": "r²SCAN+rVV10", "starting_structure": "a measured one from the Crystallography Open Database"}, "ground_state": {"method": "r²SCAN+rVV10", "program": "dft", "energy_above_hull_meV_per_atom": 305, "magnetic_order": "none"}, "notes_on_the_results": {"notes": ["Electrons, whose edge lies at Γ: 1.81 mₑ along c, 2.46 along b and 59 normal to the bc plane, with a harmonic mean of 3.07. Their density-of-states mass, with all bands and valleys, is 2.94 mₑ. At the edge's own wavevector, the next band lies 0.12 eV higher. Among the states within 0.1 eV of the edge, that vertical distance falls to about 0.06 eV.", "Holes, whose edge lies at Γ: 31.3 mₑ along c, 39.5 along b and 5400 normal to the bc plane, with a harmonic mean of 52. Their density-of-states mass, with all bands and valleys, is 11.4 mₑ. At the edge's own wavevector, the next band lies 0.31 eV lower. Among the states within 0.1 eV of the edge, that vertical distance falls to about 0.28 eV.", "The gap of these bands, 0.80 eV, is well under HSE06's with spin–orbit coupling, 1.41, so their edges may be other states than the real ones, or have other shapes.", "The remaining notes are on the crystal's structure and ground state.", "In our tests on crystals of molecules, so narrow a gap in r²SCAN+rVV10 was typically 25 to 40% narrower than HSE06's, which may itself be too narrow."], "on_the_method": {"known_error": "We have no test on crystals of molecules or on bands as narrow as its electrons' and holes', whose masses depend strongly on the functional, and whose real carriers often hop as small polarons."}}, "run_times": {"this_property": ["r²SCAN+rVV10 single point with band energies, 6 runs (74 atoms, 36 k-points): from 44 s (bands at 1 k-point) to 6.8 min (bands at 320 k-points) on 16 vCPUs, summing to 15 min.", "BoltzTraP2, band interpolation and Boltzmann transport (74 atoms, 4 bands, 171 irreducible k-points): 2 s on 4 vCPUs (AMD EPYC).", "Together these used 3.9 vCPU-hours."]}}